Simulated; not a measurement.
{"formula": "K2PbTh2Te6", "space_group": "C2/m", "property": "effective masses", "method": {"name": "r²SCAN+rVV10 without spin–orbit coupling or phonons, as the bare bands' conductivity masses, averaged over each edge's carriers at 300 K", "program": "The DFT code and BoltzTraP2 26.3.1", "known_error": "We have no test on the bands of thorium, whose masses depend strongly on the functional."}, "notes": ["A carrier's mass is the harmonic mean over directions.", "The distance to the next band is the least at one k-point, among the states within 0.1 eV of the edge.", "In reality an actinide's 5f bands are much changed by spin–orbit coupling and by correlation, which are left out, so the figures for any edge that is made of them are only a rough guide.", "Coordinates of k are in the reciprocal axes of the conventional cell.", "The remaining notes are on the crystal's structure and ground state.", "The gap in r²SCAN+rVV10 is typically 20 to 30% too narrow, by our tests.", "With spin–orbit coupling a gap in r²SCAN+rVV10 is usually too narrow, so it needn't be nearer the real one than the gap without."], "structure": {"cell": {"a": 7.916, "b": 13.767, "c": 8.509, "beta": 107.34}, "sites": [["K", "4g", 0, 0.1609, 0], ["Pb", "2c", 0, 0, 0.5], ["Th", "4h", 0, 0.3334, 0.5], ["Te", "4i", 0.279, 0, 0.2813], ["Te", "8j", 0.2428, 0.1725, 0.7171]], "relaxed_in": "r²SCAN+rVV10", "starting_structure": "a calculated one from the Alexandria database"}, "values": {"electron_mass_mₑ": 1.3, "electron_masses_by_direction_mₑ": {"at 4° from [101]": 0.82, "along b": 1.5, "along [10−1]": 2.2}, "electron_density_of_states_mass_mₑ": 1.5, "effective_density_of_conduction_states_at_300_K_per_cm3": 4.5e+19, "conduction_bottom_at": "zone-boundary point k = (0, 1, 0)", "distance_to_the_next_conduction_band_eV": 0.11, "hole_mass_mₑ": 1.3, "hole_masses_by_direction_mₑ": {"along b": 0.89, "at 11° from a": 1.1, "at 11° from the normal to the ab plane": 3.6}, "hole_density_of_states_mass_mₑ": 2.2, "effective_density_of_valence_states_at_300_K_per_cm3": 7.9e+19, "valence_top_at": "near k = (0, 0.4, 0)", "distance_to_the_next_valence_band_eV": 0.14}, "ground_state": {"method": "r²SCAN+rVV10", "program": "dft", "energy_above_hull_meV_per_atom": 11, "magnetic_order": "none"}, "run_times": {"this_property": ["r²SCAN+rVV10 single point with band energies, 6 runs (11 atoms, 3×3×3 k-mesh): from 6 s (bands at 39 k-points) to 24 s (bands at 320 k-points) on 16 vCPUs, summing to 1.7 min.", "r²SCAN+rVV10 single point with band energies (11 atoms, 3×3×3 k-mesh, bands at 1 k-point): 16 s on 4 vCPUs (Intel Xeon).", "BoltzTraP2, band interpolation and Boltzmann transport (11 atoms, 8 bands, 577 irreducible k-points): 19 s on 4 vCPUs (AMD EPYC).", "Together these used 30 vCPU-minutes."]}}